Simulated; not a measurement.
{"formula": "IrPdPt", "space_group": "C2/m", "property": "optical response and colour of a metal", "method": {"name": "r²SCAN", "program": "dft", "known_error": "In our tests on 21 metals, its reflectance near 633 nm missed the measured one by 4 percentage points in the median, but by 19 to 28 in copper, TiN and AuAl₂, and in an earlier test by 38 in VN."}, "notes": ["The spectrum is that of independent particles, without local fields or spin–orbit coupling. The free electrons' damping isn't calculated, but taken as 0.1 eV. The transitions between bands are smeared by 0.1 eV, and their lifetimes, which would smooth peaks and dips, are left out.", "A reflectance is a flat surface's at normal incidence, and the colour is that of its mirror reflection in daylight. They and ε are means over polarisations. The film is free-standing and has that mean ε, and the sunlight is AM1.5G. The sphere is far smaller than the wavelength, and a value for a range is a mean over photon energy.", "The lowest plasmon is taken as the first energy at which ε₁ rises through zero with an ε₂ under 2, or under 5 if that zero is sharp."], "structure": {"cell": {"a": 8.688, "b": 3.899, "c": 5.512, "beta": 108.63}, "sites": [["Ir", "4i", 0.1644, 0, 0.0721], ["Pd", "4i", 0.1679, 0, 0.5815], ["Pt", "4i", 0.4979, 0, 0.2456]], "relaxed_in": "r²SCAN", "starting_structure": "a calculated one from the Alexandria database"}, "values": {"unscreened_plasma_energy_of_free_electrons_eV": 5.6, "least_unscreened_plasma_energy_over_polarisations_eV": 4.44, "polarisation_of_plasmon_and_onset": "in the direction in which the crystal conducts best", "lowest_plasmon_eV": null, "interband_onset_eV": null, "reflectance_percent": {"450 nm": 75, "550 nm": 78, "633 nm": 79, "650 nm": 79}, "permittivity_at_633_nm": {"ε1": -29, "ε2": 30}, "interband_ε2": {"0.5 eV": 204, "0.75 eV": 129, "1 eV": 99, "1.25 eV": 68, "1.5 eV": 48, "2 eV": 28, "3 eV": 13, "5 eV": 4.4}, "plasmonic_quality_−ε1/ε2_at_633_nm": 0.98, "colour_CIELAB": {"L*": 91, "a*": -1, "b*": 2, "C*": 2}, "sunlight_absorbed_by_an_opaque_piece_percent": 20, "daylight_through_a_10_nm_film_percent": 12, "width_of_hyperbolic_range_eV": 0.0, "absorption_of_a_small_sphere_in_water_um2_per_um3": {"400 to 700 nm": 8.2, "700 to 1350 nm": 1.6}, "mean_interband_ε2_from_800_to_2500_nm": 101}, "ground_state": {"method": "r²SCAN", "program": "dft", "energy_above_hull_meV_per_atom": 93, "magnetic_order": "none"}, "notes_on_the_results": {"notes": ["The free electrons' plasma energy is 5.60 eV (6.6 nearly perpendicular to the ab plane, 5.6 along b and 4.4 at 3° from a). The plasmon is given for light polarised in the direction in which the crystal conducts best. That polarisation's ε₁ first rises through zero at 7.63 eV, but with an ε₂ of 3.0 that is too damped to count as a plasmon. With such a loss a zero counts only if its width is under a fifth of its energy, and this one's width is 4.54 eV. That polarisation has no plasmon up to 24 eV.", "For light polarised in the direction in which the crystal conducts best, the ε₂ of the transitions between bands is already over 1 at 0.3 eV, the lowest energy that is looked at, so no onset is given.", "At 633 nm, depending on the polarisation, the reflectance runs from 77 to 81%, a contrast of 4 points.", "The absorption of a small sphere of it in water has no strong, clear peak between 0.5 and 5 eV, but rises to 116 μm² per μm³ by 5 eV. The sphere's plasmon needs ε₁ near −3.5 and a small ε₂.", "From 7.64 eV to 7.92 eV, ε₁ is negative for one polarisation and positive for another, and that is the widest of several such stretches. But to count as hyperbolic it has to be larger in size than ε₂ in both, and no such range is 0.05 eV wide. Within that stretch it comes nearest at 7.80 eV, where ε is −0.08 + 3.3i along b and 0.19 + 3.0i nearly perpendicular to the ab plane."]}, "run_times": {"this_property": ["r²SCAN single point with independent-particle optics (6 atoms, 784 k-points, 392-point k-mesh for the optics, 114 bands, k·p interpolation between the k-points): 83 s on 4 vCPUs (AMD EPYC)."]}}